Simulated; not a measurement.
{"formula": "LaInO3", "space_group": "Pnma", "property": "point defect", "of": {"defect": "interstitial H"}, "method": {"name": "HSE06 supercell at one k-point, with the atoms held where r²SCAN left them after a search in PBEsol, and corrected for its size", "program": "VASP 6.6.1, with our DFT code for the band gap and the permittivities, and pydefect 0.10.1 for the correction", "known_error": "Hydrogen's levels were 0.09 eV from measured ones on average in eight semiconductors, though in wide gaps it came out deep where a shallow state is also seen."}, "notes": ["Charges from +1 to −1 were calculated, in a supercell of 80 atoms whose images lie 11.5 Å apart. There, at one mean-value k-point, away from Γ, VASP relaxed twelve defect structures with PBEsol, and then, with r²SCAN, the best at each charge that the defect held. A relaxation stops, often at its first step in the second functional, once it is predicted to gain under 4 meV more in the first or 8 meV in the second, and that gain is counted. One that runs out of steps may have up to 50 meV left. The size correction (after Kumagai and Oba) uses a static permittivity of 22 to 28 by axis.", "Only its likeliest places were calculated, so a lower one may have been missed. Only the nearest neighbours are listed, so longer bonds may be left out.", "The remaining notes are on the crystal's structure and ground state.", "The gap in r²SCAN is typically 20 to 30% too narrow, by our tests."], "caution": "Some of these results are doubtful; see the notes after them.", "values": {"host_band_gap_eV": 4.3, "stable_charges": [1, -1], "transition_levels": [{"charges": "+1/-1", "above_valence_band_eV": 3.92, "below_conduction_band_eV": 0.39}]}, "structure": {"cell": {"a": 5.95, "b": 8.251, "c": 5.735}, "sites": [["La", "4c", 0.0533, 0.25, 0.4845], ["In", "4a", 0, 0, 0], ["O", "4c", 0.4552, 0.25, 0.6129], ["O", "8d", 0.1983, 0.5597, 0.696]], "relaxed_in": "r²SCAN", "starting_structure": "a measured one from the Crystallography Open Database"}, "ground_state": {"method": "r²SCAN", "program": "our DFT code", "energy_above_hull_meV_per_atom": 0, "magnetic_order": "none"}, "notes_on_the_results": {"notes": ["VASP then ran HSE06 on three of the defect's structures and on the perfect cell, with the atoms held. Those are the states that were stable in r²SCAN or might become so, and the hybrid hasn't tested any other charge. The valence-band top is the perfect cell's highest level, moved by r²SCAN's step from its k-point to the true top, and the gap of 4.3 eV is HSE06's by our DFT code.", "As the Fermi level rises through the gap, the defect's charge goes from +1 to −1. (+1/−1) lies 3.92 eV above the valence-band top and 0.39 eV below the conduction-band bottom. It takes more than one electron at once (negative U), and there the charge 0 lies 0.38 eV higher by a hydrogen-like estimate.", "Counting from the valence-band top, the study from r²SCAN's energies, in the same gap, has (+1/−1) at 3.82 eV.", "At a charge of +1, it has 1 O at 0.97 Å. At a charge of −1, it has 2 In at 2.04 to 2.44 Å, 3 O at 2.24 to 2.36 Å and 2 La at 2.27 to 2.41 Å.", "HSE06 often makes so wide a gap too narrow, by a few tenths of an eV or, in the widest, by over 2 eV, so levels may lie further from one edge or both than is given, and one just inside the true gap may be missed.", "The remaining notes are on the crystal's structure and ground state.", "Only estimates put some other structures of this formula higher, so one may still be lower. They rest partly on a stored DFT result in our DFT code's r²SCAN, and partly on structures that a learned potential relaxed, and DFT didn't."]}, "run_times": {"this_property": ["Our DFT code, r²SCAN single point (20 atoms, 36 k-points): 11 s on 4 vCPUs (Intel Xeon 6975P-C).", "Our DFT code, HSE06 single point with band energies (20 atoms, 24 k-points, bands at 2 k-points): 52 s on 16 vCPUs (AMD EPYC).", "Our DFT code, r²SCAN single point with band energies (20 atoms, 64 k-points, bands at 4 k-points): 9 s on 4 vCPUs (AMD EPYC 9R45).", "Our DFT code, r²SCAN DFPT Γ-point phonons, permittivity and Born charges with their ground state (20 atoms, 36 k-points, further k-points of its own for the field's response): 1.9 min on 4 vCPUs (AMD EPYC 9R45).", "pydefect, finite-size charge corrections, 15 runs: 2 to 3 s each on 4 vCPUs (AMD EPYC), summing to 39 s.", "Its runs, timed or not, include those on the perfect crystal, and the semilocal search for the defect's structures."]}}